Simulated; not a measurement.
{"formula": "Fe5Se4", "space_group": "I4/m", "property": "band gap", "method": {"name": "HSE06, without phonons or spin–orbit coupling", "program": "dft", "known_error": "In our tests HSE06 left no gap in two magnets that are measured to have one of about 1 eV or more."}, "notes": ["The calculation keeps the crystal's symmetry, so it could miss a gap that needs orbitals or charges to order, or atoms to pair.", "The remaining notes are on the crystal's structure and ground state.", "r²SCAN can give a metal moments that are too large, or that the real one lacks, and can choose the wrong order.", "r²SCAN puts the magnetic metals Cr, Fe and Co too low in energy beside many of their compounds, so this crystal's energy above the hull may be too high."], "caution": "Some of these results are doubtful; see the notes after them.", "values": {"band_gap_eV": 0.0}, "structure": {"cell": {"a": 8.866, "c": 3.903}, "sites": [["Fe", "2a", 0, 0, 0], ["Fe", "8h", 0.3335, 0.3971, 0], ["Se", "8h", 0.0678, 0.2725, 0]], "relaxed_in": "r²SCAN", "starting_structure": "a calculated one from the Alexandria database"}, "ground_state": {"method": "r²SCAN", "program": "dft", "energy_above_hull_meV_per_atom": 100, "band_gap_eV": 0.0, "magnetic_order": "antiferromagnetic"}, "notes_on_the_results": {"notes": ["HSE06's state is the lower of two that were found with the d or f orbitals filled differently, by 11 meV per atom."]}, "run_times": {"this_property": ["HSE06 single point with band energies, 2 runs (18 atoms, 63 k-points, bands at 10 k-points, spin-polarised): 71 s to 1.9 min each on 32 vCPUs.", "PBEsol+U single point, 2 runs (18 atoms, 8 k-points, spin-polarised): 15 to 17 s each on 4 vCPUs (Intel Xeon).", "PBEsol+U search for the lowest filling of the orbitals (18 atoms, 8 k-points, spin-polarised, light settings): 6.2 min on 4 vCPUs (Intel Xeon).", "Together these used 2.1 vCPU-hours."]}}